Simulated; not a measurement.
{"formula": "CaMo2Si2C", "space_group": "P4/mmm", "property": "electric field gradients and quadrupole couplings", "method": {"name": "r²SCAN", "program": "dft", "known_error": "In our tests on 74 crystals, 83 quadrupole couplings of various elements lay typically 10% from the measured ones, and within 25% four times in five, though small ones can be far off."}, "notes": ["The gradients are for atoms at rest. Vzz is the tensor's principal value of largest size. A coupling is the size of eQVzz/h, for the isotope's tabulated quadrupole moment Q (Stone, IAEA, INDC(NDS)-0833, 2021)."], "caution": "Some of these results are doubtful; see the notes after them.", "values": {"sites": {"Ca": {"Vzz_1e21_V_per_m2": -2.41, "asymmetry": 0.0, "Vzz_axis": "along c (towards a neighbouring C)", "isotope": "43Ca", "quadrupole_coupling_size_MHz": 2.38, "highest_NQR_line_MHz": 0.509}, "Mo": {"Vzz_1e21_V_per_m2": 18.4, "asymmetry": 0.44, "isotope": "95Mo", "quadrupole_coupling_size_MHz": 9.77, "highest_NQR_line_MHz": 2.83}, "Si": {"Vzz_1e21_V_per_m2": 0.17, "asymmetry": 0.0}, "C": {"Vzz_1e21_V_per_m2": 2.96, "asymmetry": 0.0}}}, "structure": {"cell": {"a": 4.189, "c": 5.427}, "sites": [["Ca", "1a", 0, 0, 0], ["Mo", "2e", 0, 0.5, 0.5], ["Si", "2h", 0.5, 0.5, 0.2209], ["C", "1b", 0, 0, 0.5]], "relaxed_in": "r²SCAN", "starting_structure": "a calculated one from the Alexandria database"}, "ground_state": {"method": "r²SCAN", "program": "dft", "energy_above_hull_meV_per_atom": 69, "magnetic_order": "none"}, "notes_on_the_results": {"notes": ["At Mo, Si and C, a coarser mesh of k-points may change the gradient by up to a quarter, or by 0.04 × 10²¹ V/m² where it is small."]}, "run_times": {"this_property": ["r²SCAN single point with electric field gradients (6 atoms, 4,000 k-points): 7 s on 16 vCPUs (AMD EPYC).", "r²SCAN single point with electric field gradients (6 atoms, 1,936 k-points): 10 s on 4 vCPUs (AMD EPYC).", "Together these used 2.5 vCPU-minutes."]}}